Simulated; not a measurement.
{"formula": "Sc3CrO6", "space_group": "R-3", "property": "the optical frequencies, with the atoms that move in each", "method": {"name": "lattice dynamics at Γ, starting from the crystal as relaxed in PBE0", "program": "our DFT code", "run_in": "PBE0", "as_run": ["Our DFT code calculated the vibrations at Γ by perturbation theory in PBE0, for the relaxed crystal, in its magnetic order and averaged over that order's domains. The force constants come from a coarser k-mesh than usual, on which soft polar vibrations come out too soft."], "in_general": "The harmonic frequencies at the zone centre of the primitive cell are calculated in the ground state's own method and magnetic order, for a metal or an insulator. They leave out the longitudinal shift, anharmonicity and the rest of the zone, so they can't show that a crystal is stable. Against 15 or more crystals' measurements, r²SCAN's and HSE06's highest frequency was typically 2 or 3% off, more if soft. Our DFT code gives the force constants, or VASP the forces on displaced atoms, from which our own scripts take them. The scripts impose the crystal's symmetry and the acoustic sum rule, and find the modes."}, "notes": ["Our DFT code calculated the vibrations at Γ by perturbation theory in PBE0, for the relaxed crystal, in its magnetic order and averaged over that order's domains. The force constants come from a coarser k-mesh than usual, on which soft polar vibrations come out too soft."], "values": {"lowest_optical_vibration_at_Γ_in_cm⁻¹": 170, "highest_vibration_at_Γ_without_the_longitudinal_shift_in_cm⁻¹": 710}, "structure": {"cell": {"a": 8.753, "c": 10.216}, "sites": [["Sc", "18f", 0.0426, 0.2673, 0.2052], ["Cr", "3a", 0, 0, 0], ["Cr", "3b", 0, 0, 0.5], ["O", "18f", 0.0253, 0.2088, 0.4011], ["O", "18f", 0.0273, 0.1865, 0.8786]], "relaxed_in": "PBE0", "starting_structure": "a calculated one from the Alexandria database"}, "notes_on_the_results": {"notes": ["Optical vibrations at Γ in cm⁻¹, each with the element that has the largest share of its kinetic energy: 170 (×2, 59% Sc), 180 (53% Sc), 220 (92% Sc), 228 (×2, 41% Cr), 240 (×2, 91% Sc), 250 (66% Sc), 257 (94% Sc), 277 (×2, 54% O), 292 (60% Cr), 320 (×2, 45% O), 320 (×2, 61% O), 326 (67% O), 332 (×2, 45% Sc), 343 (53% O), 355 (68% O), 370 (×2, 56% O), 373 (×2, 70% O), 387 (90% O), 395 (×2, 70% Sc), 407 (90% O), 409 (×2, 65% O), 410 (71% O), 424 (64% O), 426 (×2, 84% O), 440 (×2, 60% O), 443 (84% O), 451 (97% O), 475 (×2, 76% O), 480 (62% O), 516 (×2, 95% O), 539 (×2, 91% O), 541 (74% O), 573 (×2, 99% O), 608 (96% O), 644 (×2, 90% O), 646 (×2, 97% O), 674 (96% O), 710 (97% O). In a polar crystal these are the transverse frequencies.", "Each element's frequency in cm⁻¹, if one of its atoms moved in every primitive cell, all in step, with the other atoms held, as a root mean square over sites and directions: Sc 312, Cr 349 and O 471. The root mean square of all the frequencies at Γ, with the three acoustic ones as zero, is 417 cm⁻¹."]}, "run_times": {"this_calculation": ["Our DFT code, PBE0 DFPT Γ-point phonons with their ground state (40 atoms, 2×2×2 k-mesh, spin-polarised): 2.1 h on 32 vCPUs (AMD EPYC)."]}}